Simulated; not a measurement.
{"formula": "CuF3", "space_group": "Im-3", "property": "magnetic ground state among collinear orders", "method": {"name": "r²SCAN", "program": "dft", "known_error": "On insulators without a U in our tests, it told rightly whether a magnet has a net moment or is an antiferromagnet in 124 of 135, missed measured ordered moments by 0.4 μB on average, and gave an order to 9 of 22 that really have none. Its competing phases and elements may have used one too. Put on one zero, their energies agreed within 0.13 meV per atom in nine of ten, but about one magnetic run in fifty ended in another state."}, "notes": ["The moments are spins alone, and a site's is that within a sphere whose radius is about 0.4 of its atom's shortest bond."], "caution": "Some of these results are doubtful; see the notes after them.", "values": {"magnetic_order": "antiferromagnetic", "kind_of_order_is_decided_in_this_method": true, "net_moment_μB_per_formula_unit": 0.0, "site_moments_μB": {"Cu": [1.11, -1.11]}, "list_of_orders": [{"order": "the ground state's order (spins opposed in all of the Cu–Cu pairs at 3.58 Å)", "energy_meV_per_magnetic_atom": -195}, {"order": "spins opposed in 2/3 of the Cu–Cu pairs at 3.58 Å", "energy_meV_per_magnetic_atom": -128}, {"order": "spins opposed in half of the Cu–Cu pairs at 3.58 Å", "energy_meV_per_magnetic_atom": -100}, {"order": "spins opposed in 1/3 of the Cu–Cu pairs at 3.58 Å", "energy_meV_per_magnetic_atom": -63}, {"order": "parallel spins", "energy_meV_per_magnetic_atom": 0}]}, "structure": {"cell": {"a": 7.2}, "sites": [["Cu", "8c", 0.25, 0.25, 0.25], ["F", "24g", 0, 0.1943, 0.297]], "relaxed_in": "r²SCAN", "starting_structure": "a calculated one from the Open Quantum Materials Database"}, "ground_state": {"method": "r²SCAN", "program": "dft", "energy_above_hull_meV_per_atom": 12}, "notes_on_the_results": {"notes": ["By their coarse meshes of k-points, the list's energies can be several meV off.", "The crystal lies 12 meV per atom above another structure of this formula, one from our own calculations in space group R-3c.", "Spins are opposed in all of the Cu–Cu pairs at 3.60 Å and in none at 5.09 Å. The spins form alternating (111) layers, 2.1 Å apart. The pairs that F bridges at over 140° are Cu–F–Cu at 3.60 Å (148°), all opposed.", "This is the lowest state found from six collinear starts. The list's distances and energies, per Cu, are from rougher runs with fewer k-points, on the structure relaxed from parallel spins. With the two compared states relaxed and with the full k-points, this state lies 226 meV per Cu below parallel spins. The list leaves out the state without moments, which lies at +312.", "Without a U, the gap in r²SCAN of a compound with moments on an open d shell can be several times too narrow."]}}